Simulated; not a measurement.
{"formula": "NpO(SO4)", "space_group": "C2/c", "property": "magnetic ground state among collinear orders", "method": {"name": "r²SCAN", "program": "dft", "known_error": "On compounds of Ce, Yb and the actinides in our tests, it told rightly whether a magnet has a net moment or is an antiferromagnet in 29 of 41, and gave moments to 30 of 43 that have no magnetic order."}, "notes": ["The moments are spins alone, and a site's is that within a sphere whose radius is about 0.4 of its atom's shortest bond.", "A label such as O1 counts that element's sites, in the structure's order.", "The values with spin–orbit coupling rest on a further run, with no atom moved and the spins started along c. All the others leave it out. A small change in an actinide's spin doesn't show that the coupling matters little.", "A partly filled 5f shell has several states in r²SCAN, and a calculation can end in one that is up to 0.1 eV per atom above the lowest, with another gap and another ranking of the magnetic orders.", "The moments on neptunium are the spins alone, without the orbital moment, which opposes the spin and is usually as large or larger. The real moments on neptunium, and their order, may be quite different, or they may vanish.", "r²SCAN puts the filled 5f levels of neptunium too high and the empty ones too low, so the real gap may be much wider than r²SCAN's, as it was by 1.5 to 2 eV in our tests of three dioxides.", "With spin–orbit coupling a gap in r²SCAN is usually too narrow, so it needn't be nearer the real one than the gap without."], "caution": "Some of these results are doubtful; see the notes after them.", "structure": {"cell": {"a": 8.174, "b": 7.898, "c": 8.003, "beta": 119.94}, "sites": [["Np", "4a", 0, 0, 0], ["S", "4e", 0, 0.3875, 0.25], ["O", "4e", 0, 0.9305, 0.25], ["O", "8f", -0.0041, 0.2804, 0.096], ["O", "8f", 0.1688, 0.496, 0.333]], "relaxed_in": "r²SCAN", "starting_structure": "a guess, made by putting other elements into another crystal's structure, and relaxing or resizing it with learned potentials"}, "values": {"magnetic_order": "ferromagnetic", "kind_of_order_is_decided_in_this_method": false, "net_moment_μB_per_formula_unit": 3.0, "magnetisation_T": 0.31, "site_moments_μB": {"Np": 2.49, "O1": -0.07}, "with_spin_orbit": {"sizes_of_spin_moments_μB": {"Np": 2.37}, "net_spin_moment_μB_per_formula_unit": 2.88}, "without_it_on_the_same_k_points": {"sizes_of_spin_moments_μB": {"Np": 2.49}, "net_spin_moment_μB_per_formula_unit": 3.0}, "list_of_orders": [{"order": "spins opposed in none of the Np–Np pairs at 4.00 Å, half at 5.66 Å and half at 5.68 Å", "energy_meV_per_magnetic_atom": 0.0}, {"order": "parallel spins", "energy_meV_per_magnetic_atom": 0}, {"order": "spins opposed in none of the Np–Np pairs at 4.00 Å, all at 5.66 Å and all at 5.68 Å", "energy_meV_per_magnetic_atom": 0.4}, {"order": "spins opposed in half of the Np–Np pairs at 4.00 Å, half at 5.66 Å and none at 5.68 Å", "energy_meV_per_magnetic_atom": 2.8}, {"order": "spins opposed in all of the Np–Np pairs at 4.00 Å, all at 5.66 Å and none at 5.68 Å", "energy_meV_per_magnetic_atom": 4.8}]}, "ground_state": {"method": "r²SCAN", "program": "dft", "energy_above_hull_meV_per_atom": 0}, "notes_on_the_results": {"notes": ["By their coarse meshes of k-points, the list's energies can be several meV off.", "Learned potentials relaxed some other structures of this formula and put them higher, and DFT didn't calculate them, so one may still be lower.", "The magnetic order is undecided, since the lowest states are too close to rank with confidence. One of them has opposed spins and no net moment, and the values are for another. The pairs that O bridges at over 140° are Np–O–Np at 4.00 Å (149°).", "This is the lowest state found from ten collinear starts. The list's distances and energies, per Np, are from rougher runs with fewer k-points, on the structure relaxed from parallel spins. With the full k-points, and relaxed only where that promised a gain, the best other state lies 0.1 meV per Np higher. The gap depends on the order: in r²SCAN and on the same k-points, another state, with opposed spins and no net moment, has a gap that is 0.05 eV wider. In the rougher runs, an opposed order at +3.1 meV per Np has a gap in r²SCAN that is 0.42 eV wider than parallel spins'. The list leaves out further states, from +3.1 up."]}}